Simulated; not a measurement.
{"formula": "Ca2CuAuAs2", "space_group": "P-6m2", "property": "orbital make-up of the electronic states", "method": {"name": "r²SCAN, with Löwdin's projections of the states", "program": "our DFT code", "known_error": "In our tests on 61 crystals, our DFT code and VASP agreed within 0.05 eV on a centre and 1 point on a share nine times in ten, but another choice of orbitals often changes a share by 10 to 60% of itself, and typically moves a centre by 0.1 eV, or by 0.3 for an early metal's d and 0.7 for a metal's p."}, "notes": ["Our DFT code projects the states on free atoms' orbitals, made orthogonal by Löwdin's method, and our own script averages over energy, so counts and shares are approximate.", "A shell's centre is the mean energy of the middle 80% of its filled states, over all its element's atoms, and its marks are the means around their 10% and 90% points. Its count includes its share of the bonds, so a formally empty shell has one too.", "Energies are from the Fermi level, and states are counted down to −12 eV, or −17 for As 4s and As 4p. A shell may have gaps between its marks, so its centre is a mean and needn't be a level. Weight in a distant band can pull a mark far out, and the centre too.", "Densities of states are of both spins, and are converged to about 5%, except beside narrow peaks and in dips. Those at the Fermi level are averaged over about 0.1 eV, so beside a steep edge they take in its tail.", "The rest of the states lies in shells that aren't named, such as most elements' outer s, or in no orbital, as between the atoms. Most metals' empty p shells aren't projected on, so their neighbours' counts and shares take in part of that weight.", "The empty d shell of Ca is projected on for the shares, and not for the counts.", "The d shell of Ca is wide enough to take in part of the neighbours' states, so its weight at the Fermi level can be too high.", "These states are calculated without spin–orbit coupling, which would split Au 5d."], "values": {"filled_shells": {"Cu 3d": {"electrons_per_atom": 9.8, "centre_eV": -3.67, "lower_mark_eV": -4.5, "upper_mark_eV": -2.6}, "Au 5d": {"electrons_per_atom": 9.5, "centre_eV": -5.92, "lower_mark_eV": -7.1, "upper_mark_eV": -4.1}, "As 4s": {"electrons_per_atom": 1.7, "centre_eV": -12.02, "lower_mark_eV": -12.9, "upper_mark_eV": -7.4}, "As 4p": {"electrons_per_atom": 4.6, "centre_eV": -3.73, "lower_mark_eV": -6.8, "upper_mark_eV": -1.7}}, "states_at_the_fermi_level_per_eV_per_atom": 0.021, "mean_states_per_eV_per_atom_in_ranges_from_the_fermi_level": {"−1.5 to 0 eV": 0.078, "−0.3 to 0 eV": 0.019, "0 to 0.3 eV": 0.17, "0 to 1.5 eV": 0.45}, "shares_at_the_fermi_level_percent": {"Ca 3d": 35, "As 4p": 34, "Au 5d": 8, "Cu 3d": 3, "As 4s": 1, "the rest": 20}, "states_at_the_fermi_level_per_eV_per_atom_of_its_element": {"Ca 3d": 0.022, "Cu 3d": 0.004, "Au 5d": 0.01, "As 4s": 0.001, "As 4p": 0.021}}, "structure": {"cell": {"a": 4.307, "c": 7.938}, "sites": [["Ca", "2g", 0, 0, 0.247], ["Cu", "1c", "1/3", "2/3", 0], ["Au", "1f", "2/3", "1/3", 0.5], ["As", "1d", "1/3", "2/3", 0.5], ["As", "1e", "2/3", "1/3", 0]], "relaxed_in": "r²SCAN", "starting_structure": "a calculated one from the Open Quantum Materials Database"}, "ground_state": {"method": "r²SCAN", "program": "our DFT code", "energy_above_hull_meV_per_atom": 27, "magnetic_order": "none"}, "notes_on_the_results": {"notes": ["Within 1.5 eV of the Fermi level the density of states, per eV and atom and averaged over about 0.1 eV, is highest (0.67) at +0.45 eV. It stays above half of that from +0.23 to +1.38 eV. Within 1.5 eV of the Fermi level it is lowest (0.013) at −0.05 eV."]}, "run_times": {"this_property": ["Our DFT code, r²SCAN single point with density of states, 2 runs (6 atoms, 500 k-points, 2,916-point k-mesh for the density of states): 66 to 67 s each on 4 vCPUs (Intel Xeon).", "Of these, the runs added for the analysis of the shells (methods run: r²SCAN) used 4.4 vCPU-minutes.", "Of these, the runs added for the analysis of the Fermi level (methods run: r²SCAN) used 4.5 vCPU-minutes.", "A calculation may also rest on runs that weren't added for it."]}}